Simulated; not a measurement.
{"formula": "Ca2Co2Ni15", "space_group": "R-3m", "property": "relaxed structure and formation energy", "method": {"name": "r²SCAN", "program": "dft", "known_error": "On magnetic metals in our tests, it missed measured formation enthalpies by 0.08 eV per atom and volumes by 2% on average. Its competing phases and elements may have used any of our builds. Put on one zero, their energies agreed within 0.13 meV per atom in nine of ten, but about one magnetic run in fifty ended in another state."}, "notes": ["A learned potential took the relaxation's first steps, and DFT finished it. No distortion of lower symmetry was looked for, except any that an order of spins or orbitals brings, so the crystal may be unstable against one.", "The hull is built from a list of measured and predicted phases of these elements, in the same method. Most of those were relaxed by a learned potential and then loosely by DFT, which in a few left the potential's cell as it was.", "In our tests the cohesive energies of 22 transition metals missed by 0.4 eV per atom on average, and a compound carries its elements' errors in proportion.", "The states at the Fermi level are averaged over about 0.1 eV.", "A label such as Ni1 counts that element's sites, in the structure's order.", "Our list of phases has no other structure of this formula, so none was compared.", "r²SCAN puts the magnetic metals Cr, Fe and Co too low in energy beside many of their compounds, so one that has been made can seem unstable, most of all where that element is among its competing phases. In our tests, the formation energies of CoSb, Co₂P, Zr₂Co, HfCo₂, FeGe, FeSi and Cr₃Si lay about 0.1 to 0.2 eV per atom above measured ones, but those of Pt's alloys with Cr or Fe (CrPt₃, FePt, FePt₃ and Fe₃Pt) lay about as far below.", "r²SCAN can give a metal moments that are too large, or that the real one lacks, and can choose the wrong order."], "values": {"formation_energy_eV_per_atom": -0.033, "energy_above_hull_meV_per_atom": 22, "cohesive_energy_eV_per_atom": 4.42, "band_gap_eV": 0.0, "states_at_fermi_level_per_eV_per_atom": 0.91, "unenhanced_sommerfeld_coefficient_mJ_per_K2_per_mol_of_atoms": 2.15, "density_g_per_cm3": 7.61, "volume_Å3_per_atom": 12.39, "magnetic_order": "ferromagnetic", "kind_of_order_is_decided_in_this_method": true, "net_moment_μB_per_formula_unit": 12.81, "dimensions_of_bonding": 3, "is_polar": false, "nearest_neighbours_Å": {"Co–Co": 2.22, "Ni–Ni": 2.35, "Ca–Ni": 2.93}, "neighbours": {"Ca": "18 Ni at 2.93 to 3.19 Å and 1 Co at 3.02 Å", "Co": "1 Co at 2.22 Å, 12 Ni (3 at 2.54, 3 at 2.56 and 6 at 2.65 Å) and 1 Ca at 3.02 Å", "Ni1": "8 Ni (4 at 2.35 and 4 at 2.36 Å), 2 Co at 2.54 Å and 2 Ca at 3.19 Å [icosahedron]", "Ni2": "8 Ni at 2.35 to 2.53 Å, 2 Co at 2.65 Å and 2 Ca at 2.93 Å [distorted icosahedron]", "Ni3": "8 Ni at 2.36 to 2.53 Å, 1 Co at 2.56 Å and 3 Ca (1 at 2.98, 1 at 3.08 and 1 at 3.14 Å) [distorted icosahedron]"}, "shortest_distances_of_other_pairs_Å": {"Ca–Ca": 3.74}, "lowest_mixture_of_other_formulas": [{"formula": "Ca2Ni7", "space_group": "R-3m", "share_of_atoms": 0.474, "formation_energy_eV_per_atom": -0.105, "structure_is_from": "the Materials Project"}, {"formula": "CoNi8", "space_group": "I4/mmm", "share_of_atoms": 0.406, "formation_energy_eV_per_atom": -0.007, "structure_is_from": "Alexandria"}, {"formula": "CoNi", "space_group": "Pmma", "share_of_atoms": 0.12, "formation_energy_eV_per_atom": -0.024, "structure_is_from": "our own calculations"}], "energy_above_that_mixture_meV_per_atom": 22}, "structure": {"cell": {"a": 8.243, "c": 11.998}, "sites": [["Ca", "6c", 0, 0, 0.344], ["Co", "6c", 0, 0, 0.0924], ["Ni", "9d", 0.5, 0, 0.5], ["Ni", "18f", 0.2923, 0, 0], ["Ni", "18h", 0.164, 0.836, 0.1777]], "relaxed_in": "r²SCAN", "before_relaxation": {"source": "a calculated one from the Alexandria database", "space_group": "R-3m", "cell": {"a": 8.322, "c": 12.121}, "sites": [["Ca", "6c", 0, 0, 0.3439], ["Co", "6c", 0, 0, 0.0928], ["Ni", "9d", 0.5, 0, 0.5], ["Ni", "18f", 0.2929, 0, 0], ["Ni", "18h", 0.1637, 0.8363, 0.1782]]}}, "notes_on_the_results": {"notes": ["The formation energy is relative to fcc Ca, ferromagnetic fcc Co (lower in r²SCAN than its usual form) and ferromagnetic fcc Ni.", "The relaxed crystal is itself among the listed phases, one from Alexandria."]}, "run_times": {"relaxation_and_ground_state": ["The learned potential PET-OMat, first guess at the structure, which DFT may not use (19 atoms): 10 s on 4 vCPUs (Intel Xeon).", "r²SCAN single point, 2 runs (19 atoms): 36 s (200 k-points, light settings) and 41 s (50 k-points, spin-polarised) on 4 vCPUs (Intel Xeon).", "r²SCAN single point, 12 runs (spin-polarised): from 11 s (19 atoms, 256 k-points, light settings) to 2.2 min (38 atoms, 192 k-points) on 16 vCPUs, summing to 8.3 min.", "r²SCAN relaxation, 3 runs (spin-polarised, 5 steps): from 18 s (19 atoms, 175 k-points) to 2.0 min (38 atoms, 96 k-points) on 16 vCPUs (AMD EPYC), summing to 2.9 min.", "r²SCAN single point, 3 runs (spin-polarised, light settings): from 2.6 min (19 atoms, 200 k-points) to 66 min (76 atoms, 64 k-points) on 16 vCPUs (Intel Xeon), summing to 83 min.", "r²SCAN single point, with its SCF unconverged (76 atoms, 64 k-points, spin-polarised, light settings): 85 min on 16 vCPUs (AMD EPYC).", "r²SCAN single point, out of memory (76 atoms, 64 k-points, spin-polarised, light settings): 4 s on 32 vCPUs (AMD EPYC).", "r²SCAN single point with band energies (19 atoms, 500 k-points, bands at 110 k-points, spin-polarised): 55 s on 16 vCPUs (AMD EPYC).", "Together these used 48 vCPU-hours."]}}